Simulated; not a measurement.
{"formula": "Bi2W2O9", "space_group": "Pbcn", "property": "shifts of the vibrations at Γ with pressure", "method": {"name": "harmonic modes at Γ, from force constants by perturbation theory in r²SCAN, in cells with 2% less and more volume, with the shape and atoms relaxed", "program": "The DFT code, with our own scripts for the modes and their slopes", "known_error": "In our tests on 14 insulators without moments, half of 62 measured slopes, all under 10 cm⁻¹ per GPa, were met within 0.4, and nine in ten within 1.1."}, "notes": ["A Grüneisen parameter is −d ln ν/d ln V, and a slope is that times the frequency over the bulk modulus, both at zero pressure and 0 K.", "Under 50 cm⁻¹ neither a Grüneisen parameter nor a slope counts as a value, since a small error in the forces can change them much.", "In our tests, two codes' Grüneisen parameters differed by up to 0.15 for lines above 170 cm⁻¹, and mostly by up to 0.4 for those from 90 to 150, and none under 90 was compared. For a line near 90 cm⁻¹ that pressure softens fast, they were −5.9 and −4.4.", "Polar modes are taken at their transverse frequencies.", "The vibrations are calculated without spin–orbit coupling, which can shift them with such heavy atoms."], "caution": "Some of these results are doubtful; see the notes after them.", "values": {"highest_mode_slope_cm-1_per_GPa": 3.1, "highest_mode_gruneisen_parameter": 0.2, "least_gruneisen_parameter_of_modes_from_50_cm-1": null, "modes": [{"frequency_cm-1": 28, "symmetry": "B3g", "allowed_in": "Raman", "gruneisen_parameter": null, "slope_cm-1_per_GPa": null, "kinetic_energy_and_motion": "Bi 84%"}, {"frequency_cm-1": 28, "symmetry": "Ag", "allowed_in": "Raman", "gruneisen_parameter": null, "slope_cm-1_per_GPa": null, "kinetic_energy_and_motion": "Bi 80%"}, {"frequency_cm-1": 37, "symmetry": "B3u", "allowed_in": "infrared", "gruneisen_parameter": null, "slope_cm-1_per_GPa": null, "kinetic_energy_and_motion": "W 76%, O 21%"}, {"frequency_cm-1": 41, "symmetry": "B1u", "allowed_in": "infrared", "gruneisen_parameter": null, "slope_cm-1_per_GPa": null, "kinetic_energy_and_motion": "W 52%, Bi 32%, O 16%"}, {"frequency_cm-1": 43, "symmetry": "Au", "allowed_in": "neither Raman nor infrared", "gruneisen_parameter": null, "slope_cm-1_per_GPa": null, "kinetic_energy_and_motion": "W 78%, O 21%"}, {"frequency_cm-1": 48, "symmetry": "B2g", "allowed_in": "Raman", "gruneisen_parameter": null, "slope_cm-1_per_GPa": null, "kinetic_energy_and_motion": "Bi 49%, W 37%"}, {"frequency_cm-1": 49, "symmetry": "B2u", "allowed_in": "infrared", "gruneisen_parameter": null, "slope_cm-1_per_GPa": null, "kinetic_energy_and_motion": "Bi 57%, W 34%"}, {"frequency_cm-1": 52, "symmetry": "B1g", "allowed_in": "Raman", "gruneisen_parameter": null, "slope_cm-1_per_GPa": null, "kinetic_energy_and_motion": "Bi 81%, O 18%"}, {"frequency_cm-1": 62, "symmetry": "B1u", "allowed_in": "infrared", "gruneisen_parameter": 1.1, "slope_cm-1_per_GPa": 1.0, "kinetic_energy_and_motion": "W 48%, Bi 36%, O 16%"}, {"frequency_cm-1": 63, "symmetry": "Au", "allowed_in": "neither Raman nor infrared", "gruneisen_parameter": null, "slope_cm-1_per_GPa": null, "kinetic_energy_and_motion": "Bi 96%"}, {"frequency_cm-1": 64, "symmetry": "B3u", "allowed_in": "infrared", "gruneisen_parameter": 0.7, "slope_cm-1_per_GPa": 0.7, "kinetic_energy_and_motion": "Bi 84%"}, {"frequency_cm-1": 64, "symmetry": "B3g", "allowed_in": "Raman", "gruneisen_parameter": 0.8, "slope_cm-1_per_GPa": 0.8, "kinetic_energy_and_motion": "W 61%, Bi 24%"}, {"frequency_cm-1": 66, "symmetry": "Ag", "allowed_in": "Raman", "gruneisen_parameter": 0.3, "slope_cm-1_per_GPa": 0.3, "kinetic_energy_and_motion": "W 57%, Bi 26%, O 18%"}, {"frequency_cm-1": 67, "symmetry": "B1g", "allowed_in": "Raman", "gruneisen_parameter": 0.2, "slope_cm-1_per_GPa": 0.2, "kinetic_energy_and_motion": "W 79%, O 17%"}, {"frequency_cm-1": 71, "symmetry": "B2g", "allowed_in": "Raman", "gruneisen_parameter": 2.3, "slope_cm-1_per_GPa": 2.4, "kinetic_energy_and_motion": "Bi 72%"}, {"frequency_cm-1": 77, "symmetry": "B3g", "allowed_in": "Raman", "gruneisen_parameter": -0.9, "slope_cm-1_per_GPa": -1.0, "kinetic_energy_and_motion": "Bi 57%, O 33%"}, {"frequency_cm-1": 79, "symmetry": "B1g", "allowed_in": "Raman", "gruneisen_parameter": 0.7, "slope_cm-1_per_GPa": 0.8, "kinetic_energy_and_motion": "Bi 95%"}, {"frequency_cm-1": 81, "symmetry": "B3u", "allowed_in": "infrared", "gruneisen_parameter": 2.2, "slope_cm-1_per_GPa": 2.6, "kinetic_energy_and_motion": "Bi 60%, W 23%, O 17%"}, {"frequency_cm-1": 83, "symmetry": "Au", "allowed_in": "neither Raman nor infrared", "gruneisen_parameter": 0.7, "slope_cm-1_per_GPa": 0.9, "kinetic_energy_and_motion": "Bi 99%"}, {"frequency_cm-1": 85, "symmetry": "B2g", "allowed_in": "Raman", "gruneisen_parameter": 0.6, "slope_cm-1_per_GPa": 0.8, "kinetic_energy_and_motion": "Bi 51%, O 27%, W 22%"}, {"frequency_cm-1": 86, "symmetry": "Ag", "allowed_in": "Raman", "gruneisen_parameter": null, "slope_cm-1_per_GPa": null, "kinetic_energy_and_motion": "O 60%, Bi 28%"}, {"frequency_cm-1": 86, "symmetry": "B2u", "allowed_in": "infrared", "gruneisen_parameter": 1.3, "slope_cm-1_per_GPa": 1.7, "kinetic_energy_and_motion": "Bi 87%"}, {"frequency_cm-1": 94, "symmetry": "B1u", "allowed_in": "infrared", "gruneisen_parameter": 0.8, "slope_cm-1_per_GPa": 1.2, "kinetic_energy_and_motion": "Bi 85%"}, {"frequency_cm-1": 96, "symmetry": "Ag", "allowed_in": "Raman", "gruneisen_parameter": 0.8, "slope_cm-1_per_GPa": 1.1, "kinetic_energy_and_motion": "Bi 62%, O 28%"}, {"frequency_cm-1": 97, "symmetry": "B2g", "allowed_in": "Raman", "gruneisen_parameter": 0.8, "slope_cm-1_per_GPa": 1.2, "kinetic_energy_and_motion": "O 62%, W 22%, Bi 16%"}, {"frequency_cm-1": 104, "symmetry": "B1g", "allowed_in": "Raman", "gruneisen_parameter": 0.4, "slope_cm-1_per_GPa": 0.6, "kinetic_energy_and_motion": "Bi 76%, O 21%"}, {"frequency_cm-1": 105, "symmetry": "B1u", "allowed_in": "infrared", "gruneisen_parameter": 8.5, "slope_cm-1_per_GPa": 13.2, "kinetic_energy_and_motion": "O 86%"}, {"frequency_cm-1": 106, "symmetry": "B3u", "allowed_in": "infrared", "gruneisen_parameter": null, "slope_cm-1_per_GPa": null, "kinetic_energy_and_motion": "O 85%"}, {"frequency_cm-1": 106, "symmetry": "Au", "allowed_in": "neither Raman nor infrared", "gruneisen_parameter": 0.6, "slope_cm-1_per_GPa": 0.9, "kinetic_energy_and_motion": "Bi 96%"}, {"frequency_cm-1": 109, "symmetry": "B3g", "allowed_in": "Raman", "gruneisen_parameter": -1.4, "slope_cm-1_per_GPa": -2.3, "kinetic_energy_and_motion": "O 67%, Bi 24%"}, {"frequency_cm-1": 113, "symmetry": "B1g", "allowed_in": "Raman", "gruneisen_parameter": -1.4, "slope_cm-1_per_GPa": -2.3, "kinetic_energy_and_motion": "O 58%, Bi 34%"}, {"frequency_cm-1": 137, "symmetry": "B3g", "allowed_in": "Raman", "gruneisen_parameter": -0.1, "slope_cm-1_per_GPa": -0.1, "kinetic_energy_and_motion": "W 76%"}, {"frequency_cm-1": 140, "symmetry": "Ag", "allowed_in": "Raman", "gruneisen_parameter": 3.8, "slope_cm-1_per_GPa": 7.8, "kinetic_energy_and_motion": "O 55%, Bi 25%, W 20%"}, {"frequency_cm-1": 142, "symmetry": "B1g", "allowed_in": "Raman", "gruneisen_parameter": -0.4, "slope_cm-1_per_GPa": -0.9, "kinetic_energy_and_motion": "W 79%, O 16%"}, {"frequency_cm-1": 144, "symmetry": "B2g", "allowed_in": "Raman", "gruneisen_parameter": 4.1, "slope_cm-1_per_GPa": 8.7, "kinetic_energy_and_motion": "O 75%, W 23%"}, {"frequency_cm-1": 150, "symmetry": "Ag", "allowed_in": "Raman", "gruneisen_parameter": 3.7, "slope_cm-1_per_GPa": 8.2, "kinetic_energy_and_motion": "O 52%, Bi 41%"}, {"frequency_cm-1": 151, "symmetry": "B1u", "allowed_in": "infrared", "gruneisen_parameter": 3.3, "slope_cm-1_per_GPa": 7.4, "kinetic_energy_and_motion": "Bi 64%, O 31%"}, {"frequency_cm-1": 153, "symmetry": "B3u", "allowed_in": "infrared", "gruneisen_parameter": 1.5, "slope_cm-1_per_GPa": 3.4, "kinetic_energy_and_motion": "Bi 89%"}, {"frequency_cm-1": 158, "symmetry": "B2g", "allowed_in": "Raman", "gruneisen_parameter": 1.5, "slope_cm-1_per_GPa": 3.5, "kinetic_energy_and_motion": "Bi 88%"}, {"frequency_cm-1": 159, "symmetry": "B2u", "allowed_in": "infrared", "gruneisen_parameter": -0.5, "slope_cm-1_per_GPa": -1.2, "kinetic_energy_and_motion": "Bi 63%, O 24%"}, {"frequency_cm-1": 160, "symmetry": "B3u", "allowed_in": "infrared", "gruneisen_parameter": 0.5, "slope_cm-1_per_GPa": 1.1, "kinetic_energy_and_motion": "O 77%, W 19%"}, {"frequency_cm-1": 164, "symmetry": "B2u", "allowed_in": "infrared", "gruneisen_parameter": -0.1, "slope_cm-1_per_GPa": -0.3, "kinetic_energy_and_motion": "Bi 38%, O 35%, W 27%"}, {"frequency_cm-1": 164, "symmetry": "B1u", "allowed_in": "infrared", "gruneisen_parameter": 0.8, "slope_cm-1_per_GPa": 1.9, "kinetic_energy_and_motion": "O 75%, W 24%"}, {"frequency_cm-1": 164, "symmetry": "B3g", "allowed_in": "Raman", "gruneisen_parameter": 0.6, "slope_cm-1_per_GPa": 1.5, "kinetic_energy_and_motion": "Bi 87%"}, {"frequency_cm-1": 164, "symmetry": "Au", "allowed_in": "neither Raman nor infrared", "gruneisen_parameter": -1.2, "slope_cm-1_per_GPa": -2.9, "kinetic_energy_and_motion": "O 52%, W 45%"}, {"frequency_cm-1": 183, "symmetry": "Ag", "allowed_in": "Raman", "gruneisen_parameter": 1.07, "slope_cm-1_per_GPa": 2.9, "kinetic_energy_and_motion": "W 70%, O 29%"}, {"frequency_cm-1": 184, "symmetry": "B2g", "allowed_in": "Raman", "gruneisen_parameter": 1.04, "slope_cm-1_per_GPa": 2.8, "kinetic_energy_and_motion": "W 68%, O 27%"}, {"frequency_cm-1": 191, "symmetry": "B1g", "allowed_in": "Raman", "gruneisen_parameter": -0.24, "slope_cm-1_per_GPa": -0.7, "kinetic_energy_and_motion": "W 68%, O 31%"}, {"frequency_cm-1": 193, "symmetry": "B3g", "allowed_in": "Raman", "gruneisen_parameter": -0.27, "slope_cm-1_per_GPa": -0.8, "kinetic_energy_and_motion": "W 68%, O 31%"}, {"frequency_cm-1": 203, "symmetry": "Ag", "allowed_in": "Raman", "gruneisen_parameter": 1.38, "slope_cm-1_per_GPa": 4.1, "kinetic_energy_and_motion": "O 59%, W 40%"}, {"frequency_cm-1": 205, "symmetry": "B2g", "allowed_in": "Raman", "gruneisen_parameter": 1.15, "slope_cm-1_per_GPa": 3.5, "kinetic_energy_and_motion": "O 55%, W 42%"}, {"frequency_cm-1": 210, "symmetry": "B3u", "allowed_in": "infrared", "gruneisen_parameter": 1.15, "slope_cm-1_per_GPa": 3.5, "kinetic_energy_and_motion": "W 56%, O 43%"}, {"frequency_cm-1": 210, "symmetry": "B1u", "allowed_in": "infrared", "gruneisen_parameter": 1.09, "slope_cm-1_per_GPa": 3.4, "kinetic_energy_and_motion": "O 50%, W 49%"}, {"frequency_cm-1": 215, "symmetry": "B1u", "allowed_in": "infrared", "gruneisen_parameter": 1.32, "slope_cm-1_per_GPa": 4.2, "kinetic_energy_and_motion": "O 66%, Bi 29%"}, {"frequency_cm-1": 215, "symmetry": "Ag", "allowed_in": "Raman", "gruneisen_parameter": 1.33, "slope_cm-1_per_GPa": 4.2, "kinetic_energy_and_motion": "O 65%, Bi 31%"}, {"frequency_cm-1": 218, "symmetry": "B2u", "allowed_in": "infrared", "gruneisen_parameter": 0.2, "slope_cm-1_per_GPa": 0.6, "kinetic_energy_and_motion": "W 55%, O 42%"}, {"frequency_cm-1": 225, "symmetry": "Au", "allowed_in": "neither Raman nor infrared", "gruneisen_parameter": -0.31, "slope_cm-1_per_GPa": -1.0, "kinetic_energy_and_motion": "W 68%, O 31%"}, {"frequency_cm-1": 239, "symmetry": "B3g", "allowed_in": "Raman", "gruneisen_parameter": 1.05, "slope_cm-1_per_GPa": 3.7, "kinetic_energy_and_motion": "O 89%"}, {"frequency_cm-1": 243, "symmetry": "B2u", "allowed_in": "infrared", "gruneisen_parameter": 0.91, "slope_cm-1_per_GPa": 3.3, "kinetic_energy_and_motion": "O 63%, W 34%"}, {"frequency_cm-1": 248, "symmetry": "Au", "allowed_in": "neither Raman nor infrared", "gruneisen_parameter": 0.47, "slope_cm-1_per_GPa": 1.7, "kinetic_energy_and_motion": "O 82%, W 18%"}, {"frequency_cm-1": 249, "symmetry": "B2u", "allowed_in": "infrared", "gruneisen_parameter": 0.48, "slope_cm-1_per_GPa": 1.8, "kinetic_energy_and_motion": "O 83%, W 16%"}, {"frequency_cm-1": 260, "symmetry": "B2g", "allowed_in": "Raman", "gruneisen_parameter": 0.98, "slope_cm-1_per_GPa": 3.7, "kinetic_energy_and_motion": "O 93%"}, {"frequency_cm-1": 261, "symmetry": "B3u", "allowed_in": "infrared", "gruneisen_parameter": 0.9, "slope_cm-1_per_GPa": 3.5, "kinetic_energy_and_motion": "O 95%"}, {"frequency_cm-1": 263, "symmetry": "B1u", "allowed_in": "infrared", "gruneisen_parameter": -0.19, "slope_cm-1_per_GPa": -0.7, "kinetic_energy_and_motion": "O 93%"}, {"frequency_cm-1": 267, "symmetry": "B1g", "allowed_in": "Raman", "gruneisen_parameter": 1.05, "slope_cm-1_per_GPa": 4.1, "kinetic_energy_and_motion": "O 87%"}, {"frequency_cm-1": 271, "symmetry": "Au", "allowed_in": "neither Raman nor infrared", "gruneisen_parameter": 0.94, "slope_cm-1_per_GPa": 3.7, "kinetic_energy_and_motion": "O 69%, W 30%"}, {"frequency_cm-1": 272, "symmetry": "Ag", "allowed_in": "Raman", "gruneisen_parameter": -0.15, "slope_cm-1_per_GPa": -0.6, "kinetic_energy_and_motion": "O 93%"}, {"frequency_cm-1": 273, "symmetry": "B3g", "allowed_in": "Raman", "gruneisen_parameter": 1.81, "slope_cm-1_per_GPa": 7.2, "kinetic_energy_and_motion": "O 91%"}, {"frequency_cm-1": 278, "symmetry": "B2u", "allowed_in": "infrared", "gruneisen_parameter": 1.62, "slope_cm-1_per_GPa": 6.6, "kinetic_energy_and_motion": "O 77%, W 21%"}, {"frequency_cm-1": 283, "symmetry": "B3u", "allowed_in": "infrared", "gruneisen_parameter": -0.25, "slope_cm-1_per_GPa": -1.0, "kinetic_energy_and_motion": "O 93%"}, {"frequency_cm-1": 294, "symmetry": "B3u", "allowed_in": "infrared", "gruneisen_parameter": 0.28, "slope_cm-1_per_GPa": 1.2, "kinetic_energy_and_motion": "O 95%"}, {"frequency_cm-1": 298, "symmetry": "B2g", "allowed_in": "Raman", "gruneisen_parameter": -0.43, "slope_cm-1_per_GPa": -1.9, "kinetic_energy_and_motion": "O 97%"}, {"frequency_cm-1": 299, "symmetry": "B1g", "allowed_in": "Raman", "gruneisen_parameter": 0.37, "slope_cm-1_per_GPa": 1.6, "kinetic_energy_and_motion": "O 92%"}, {"frequency_cm-1": 300, "symmetry": "Au", "allowed_in": "neither Raman nor infrared", "gruneisen_parameter": 0.74, "slope_cm-1_per_GPa": 3.3, "kinetic_energy_and_motion": "O 92%"}, {"frequency_cm-1": 301, "symmetry": "B1u", "allowed_in": "infrared", "gruneisen_parameter": 0.17, "slope_cm-1_per_GPa": 0.8, "kinetic_energy_and_motion": "O 99%"}, {"frequency_cm-1": 305, "symmetry": "B3g", "allowed_in": "Raman", "gruneisen_parameter": 0.06, "slope_cm-1_per_GPa": 0.3, "kinetic_energy_and_motion": "O 85%"}, {"frequency_cm-1": 306, "symmetry": "B2u", "allowed_in": "infrared", "gruneisen_parameter": 0.87, "slope_cm-1_per_GPa": 3.9, "kinetic_energy_and_motion": "O 94%"}, {"frequency_cm-1": 307, "symmetry": "Ag", "allowed_in": "Raman", "gruneisen_parameter": 0.47, "slope_cm-1_per_GPa": 2.1, "kinetic_energy_and_motion": "O 88%"}, {"frequency_cm-1": 310, "symmetry": "B1g", "allowed_in": "Raman", "gruneisen_parameter": 0.28, "slope_cm-1_per_GPa": 1.3, "kinetic_energy_and_motion": "O 85%, W 15%"}, {"frequency_cm-1": 311, "symmetry": "B3g", "allowed_in": "Raman", "gruneisen_parameter": 0.66, "slope_cm-1_per_GPa": 3.0, "kinetic_energy_and_motion": "O 91%"}, {"frequency_cm-1": 313, "symmetry": "B3u", "allowed_in": "infrared", "gruneisen_parameter": -0.25, "slope_cm-1_per_GPa": -1.1, "kinetic_energy_and_motion": "O 85%"}, {"frequency_cm-1": 314, "symmetry": "Au", "allowed_in": "neither Raman nor infrared", "gruneisen_parameter": 0.46, "slope_cm-1_per_GPa": 2.1, "kinetic_energy_and_motion": "O 86%"}, {"frequency_cm-1": 314, "symmetry": "B1u", "allowed_in": "infrared", "gruneisen_parameter": -0.1, "slope_cm-1_per_GPa": -0.5, "kinetic_energy_and_motion": "O 88%"}, {"frequency_cm-1": 318, "symmetry": "B2u", "allowed_in": "infrared", "gruneisen_parameter": 0.09, "slope_cm-1_per_GPa": 0.4, "kinetic_energy_and_motion": "O 85%, W 15%"}, {"frequency_cm-1": 319, "symmetry": "B2g", "allowed_in": "Raman", "gruneisen_parameter": -0.05, "slope_cm-1_per_GPa": -0.2, "kinetic_energy_and_motion": "O 81%, W 18%"}, {"frequency_cm-1": 321, "symmetry": "Ag", "allowed_in": "Raman", "gruneisen_parameter": -0.01, "slope_cm-1_per_GPa": -0.1, "kinetic_energy_and_motion": "O 90%"}, {"frequency_cm-1": 322, "symmetry": "B1g", "allowed_in": "Raman", "gruneisen_parameter": 0.93, "slope_cm-1_per_GPa": 4.4, "kinetic_energy_and_motion": "O 98%"}, {"frequency_cm-1": 323, "symmetry": "Au", "allowed_in": "neither Raman nor infrared", "gruneisen_parameter": 0.47, "slope_cm-1_per_GPa": 2.2, "kinetic_energy_and_motion": "O 94%"}, {"frequency_cm-1": 326, "symmetry": "B2g", "allowed_in": "Raman", "gruneisen_parameter": 0.16, "slope_cm-1_per_GPa": 0.7, "kinetic_energy_and_motion": "O 96%"}, {"frequency_cm-1": 329, "symmetry": "B1g", "allowed_in": "Raman", "gruneisen_parameter": -0.06, "slope_cm-1_per_GPa": -0.3, "kinetic_energy_and_motion": "O 96%"}, {"frequency_cm-1": 329, "symmetry": "B3g", "allowed_in": "Raman", "gruneisen_parameter": 0.26, "slope_cm-1_per_GPa": 1.3, "kinetic_energy_and_motion": "O 96%"}, {"frequency_cm-1": 333, "symmetry": "B3u", "allowed_in": "infrared", "gruneisen_parameter": -0.13, "slope_cm-1_per_GPa": -0.7, "kinetic_energy_and_motion": "O 83%, W 16%"}, {"frequency_cm-1": 340, "symmetry": "B2u", "allowed_in": "infrared", "gruneisen_parameter": -0.12, "slope_cm-1_per_GPa": -0.6, "kinetic_energy_and_motion": "O 87%"}, {"frequency_cm-1": 340, "symmetry": "Au", "allowed_in": "neither Raman nor infrared", "gruneisen_parameter": -0.18, "slope_cm-1_per_GPa": -0.9, "kinetic_energy_and_motion": "O 87%"}, {"frequency_cm-1": 341, "symmetry": "B1u", "allowed_in": "infrared", "gruneisen_parameter": -0.17, "slope_cm-1_per_GPa": -0.9, "kinetic_energy_and_motion": "O 97%"}, {"frequency_cm-1": 349, "symmetry": "Ag", "allowed_in": "Raman", "gruneisen_parameter": -0.25, "slope_cm-1_per_GPa": -1.3, "kinetic_energy_and_motion": "O 97%"}, {"frequency_cm-1": 374, "symmetry": "B1u", "allowed_in": "infrared", "gruneisen_parameter": -0.48, "slope_cm-1_per_GPa": -2.6, "kinetic_energy_and_motion": "O 99%"}, {"frequency_cm-1": 379, "symmetry": "Ag", "allowed_in": "Raman", "gruneisen_parameter": -0.41, "slope_cm-1_per_GPa": -2.3, "kinetic_energy_and_motion": "O 99%"}, {"frequency_cm-1": 403, "symmetry": "B3u", "allowed_in": "infrared", "gruneisen_parameter": 0.54, "slope_cm-1_per_GPa": 3.2, "kinetic_energy_and_motion": "O 100%"}, {"frequency_cm-1": 403, "symmetry": "B1u", "allowed_in": "infrared", "gruneisen_parameter": 0.6, "slope_cm-1_per_GPa": 3.5, "kinetic_energy_and_motion": "O 92%"}, {"frequency_cm-1": 403, "symmetry": "B2u", "allowed_in": "infrared", "gruneisen_parameter": -0.11, "slope_cm-1_per_GPa": -0.6, "kinetic_energy_and_motion": "O 94%"}, {"frequency_cm-1": 409, "symmetry": "Au", "allowed_in": "neither Raman nor infrared", "gruneisen_parameter": -0.16, "slope_cm-1_per_GPa": -1.0, "kinetic_energy_and_motion": "O 94%"}, {"frequency_cm-1": 412, "symmetry": "B1u", "allowed_in": "infrared", "gruneisen_parameter": 0.08, "slope_cm-1_per_GPa": 0.5, "kinetic_energy_and_motion": "O 96%"}, {"frequency_cm-1": 420, "symmetry": "B2g", "allowed_in": "Raman", "gruneisen_parameter": 0.06, "slope_cm-1_per_GPa": 0.3, "kinetic_energy_and_motion": "O 82%, W 18%"}, {"frequency_cm-1": 420, "symmetry": "B1g", "allowed_in": "Raman", "gruneisen_parameter": 0.27, "slope_cm-1_per_GPa": 1.7, "kinetic_energy_and_motion": "O 100%"}, {"frequency_cm-1": 420, "symmetry": "B3g", "allowed_in": "Raman", "gruneisen_parameter": 0.26, "slope_cm-1_per_GPa": 1.6, "kinetic_energy_and_motion": "O 100%"}, {"frequency_cm-1": 421, "symmetry": "Ag", "allowed_in": "Raman", "gruneisen_parameter": 0.03, "slope_cm-1_per_GPa": 0.2, "kinetic_energy_and_motion": "O 81%, W 19%"}, {"frequency_cm-1": 427, "symmetry": "B2u", "allowed_in": "infrared", "gruneisen_parameter": 0.45, "slope_cm-1_per_GPa": 2.8, "kinetic_energy_and_motion": "O 99%"}, {"frequency_cm-1": 427, "symmetry": "B3g", "allowed_in": "Raman", "gruneisen_parameter": 0.04, "slope_cm-1_per_GPa": 0.2, "kinetic_energy_and_motion": "O 100%"}, {"frequency_cm-1": 428, "symmetry": "Au", "allowed_in": "neither Raman nor infrared", "gruneisen_parameter": 0.47, "slope_cm-1_per_GPa": 2.9, "kinetic_energy_and_motion": "O 100%"}, {"frequency_cm-1": 433, "symmetry": "B3u", "allowed_in": "infrared", "gruneisen_parameter": 1.09, "slope_cm-1_per_GPa": 6.9, "kinetic_energy_and_motion": "O 96%"}, {"frequency_cm-1": 433, "symmetry": "B1g", "allowed_in": "Raman", "gruneisen_parameter": 0.19, "slope_cm-1_per_GPa": 1.2, "kinetic_energy_and_motion": "O 99%"}, {"frequency_cm-1": 436, "symmetry": "B2g", "allowed_in": "Raman", "gruneisen_parameter": 0.36, "slope_cm-1_per_GPa": 2.3, "kinetic_energy_and_motion": "O 96%"}, {"frequency_cm-1": 437, "symmetry": "Ag", "allowed_in": "Raman", "gruneisen_parameter": 0.36, "slope_cm-1_per_GPa": 2.3, "kinetic_energy_and_motion": "O 97%"}, {"frequency_cm-1": 438, "symmetry": "B2u", "allowed_in": "infrared", "gruneisen_parameter": 0.09, "slope_cm-1_per_GPa": 0.6, "kinetic_energy_and_motion": "O 99%"}, {"frequency_cm-1": 439, "symmetry": "B3g", "allowed_in": "Raman", "gruneisen_parameter": 0.32, "slope_cm-1_per_GPa": 2.1, "kinetic_energy_and_motion": "O 99%"}, {"frequency_cm-1": 450, "symmetry": "B2g", "allowed_in": "Raman", "gruneisen_parameter": 1.21, "slope_cm-1_per_GPa": 8.0, "kinetic_energy_and_motion": "O 98%"}, {"frequency_cm-1": 465, "symmetry": "B1g", "allowed_in": "Raman", "gruneisen_parameter": 1.4, "slope_cm-1_per_GPa": 9.6, "kinetic_energy_and_motion": "O 100%"}, {"frequency_cm-1": 465, "symmetry": "Au", "allowed_in": "neither Raman nor infrared", "gruneisen_parameter": 1.41, "slope_cm-1_per_GPa": 9.6, "kinetic_energy_and_motion": "O 100%"}, {"frequency_cm-1": 511, "symmetry": "B3u", "allowed_in": "infrared", "gruneisen_parameter": 0.05, "slope_cm-1_per_GPa": 0.4, "kinetic_energy_and_motion": "O 99%"}, {"frequency_cm-1": 523, "symmetry": "B3g", "allowed_in": "Raman", "gruneisen_parameter": 0.52, "slope_cm-1_per_GPa": 4.0, "kinetic_energy_and_motion": "O 98%"}, {"frequency_cm-1": 534, "symmetry": "B2u", "allowed_in": "infrared", "gruneisen_parameter": 0.63, "slope_cm-1_per_GPa": 4.9, "kinetic_energy_and_motion": "O 98%"}, {"frequency_cm-1": 540, "symmetry": "B1g", "allowed_in": "Raman", "gruneisen_parameter": 0.41, "slope_cm-1_per_GPa": 3.3, "kinetic_energy_and_motion": "O 97%"}, {"frequency_cm-1": 549, "symmetry": "Au", "allowed_in": "neither Raman nor infrared", "gruneisen_parameter": 0.21, "slope_cm-1_per_GPa": 1.7, "kinetic_energy_and_motion": "O 98%"}, {"frequency_cm-1": 590, "symmetry": "B2g", "allowed_in": "Raman", "gruneisen_parameter": 0.01, "slope_cm-1_per_GPa": 0.1, "kinetic_energy_and_motion": "O 94%"}, {"frequency_cm-1": 594, "symmetry": "B3g", "allowed_in": "Raman", "gruneisen_parameter": 1.01, "slope_cm-1_per_GPa": 8.8, "kinetic_energy_and_motion": "O 96%; stretches W–O"}, {"frequency_cm-1": 594, "symmetry": "B1g", "allowed_in": "Raman", "gruneisen_parameter": 0.62, "slope_cm-1_per_GPa": 5.4, "kinetic_energy_and_motion": "O 96%; stretches W–O"}, {"frequency_cm-1": 651, "symmetry": "B2u", "allowed_in": "infrared", "gruneisen_parameter": 0.65, "slope_cm-1_per_GPa": 6.2, "kinetic_energy_and_motion": "O 93%; stretches W–O"}, {"frequency_cm-1": 654, "symmetry": "Au", "allowed_in": "neither Raman nor infrared", "gruneisen_parameter": 0.53, "slope_cm-1_per_GPa": 5.1, "kinetic_energy_and_motion": "O 93%; stretches W–O"}, {"frequency_cm-1": 676, "symmetry": "B3u", "allowed_in": "infrared", "gruneisen_parameter": 0.53, "slope_cm-1_per_GPa": 5.3, "kinetic_energy_and_motion": "O 94%; stretches W–O"}, {"frequency_cm-1": 696, "symmetry": "B3g", "allowed_in": "Raman", "gruneisen_parameter": 0.16, "slope_cm-1_per_GPa": 1.7, "kinetic_energy_and_motion": "O 95%; stretches W–O"}, {"frequency_cm-1": 697, "symmetry": "B1g", "allowed_in": "Raman", "gruneisen_parameter": 0.17, "slope_cm-1_per_GPa": 1.7, "kinetic_energy_and_motion": "O 95%; stretches W–O"}, {"frequency_cm-1": 712, "symmetry": "Au", "allowed_in": "neither Raman nor infrared", "gruneisen_parameter": 0.16, "slope_cm-1_per_GPa": 1.7, "kinetic_energy_and_motion": "O 96%; stretches W–O"}, {"frequency_cm-1": 713, "symmetry": "B2u", "allowed_in": "infrared", "gruneisen_parameter": 0.17, "slope_cm-1_per_GPa": 1.8, "kinetic_energy_and_motion": "O 96%; stretches W–O"}, {"frequency_cm-1": 736, "symmetry": "B1g", "allowed_in": "Raman", "gruneisen_parameter": 0.27, "slope_cm-1_per_GPa": 2.9, "kinetic_energy_and_motion": "O 94%; stretches W–O"}, {"frequency_cm-1": 736, "symmetry": "B3g", "allowed_in": "Raman", "gruneisen_parameter": 0.28, "slope_cm-1_per_GPa": 3.0, "kinetic_energy_and_motion": "O 94%; stretches W–O"}, {"frequency_cm-1": 738, "symmetry": "Ag", "allowed_in": "Raman", "gruneisen_parameter": 0.01, "slope_cm-1_per_GPa": 0.1, "kinetic_energy_and_motion": "O 94%; stretches W–O"}, {"frequency_cm-1": 738, "symmetry": "B2g", "allowed_in": "Raman", "gruneisen_parameter": 0.01, "slope_cm-1_per_GPa": 0.1, "kinetic_energy_and_motion": "O 94%; stretches W–O"}, {"frequency_cm-1": 738, "symmetry": "B1u", "allowed_in": "infrared", "gruneisen_parameter": 0.03, "slope_cm-1_per_GPa": 0.3, "kinetic_energy_and_motion": "O 94%; stretches W–O"}, {"frequency_cm-1": 755, "symmetry": "B3u", "allowed_in": "infrared", "gruneisen_parameter": -0.15, "slope_cm-1_per_GPa": -1.7, "kinetic_energy_and_motion": "O 96%; stretches W–O"}, {"frequency_cm-1": 796, "symmetry": "B1u", "allowed_in": "infrared", "gruneisen_parameter": 0.12, "slope_cm-1_per_GPa": 1.4, "kinetic_energy_and_motion": "O 94%; stretches W–O"}, {"frequency_cm-1": 798, "symmetry": "Ag", "allowed_in": "Raman", "gruneisen_parameter": 0.13, "slope_cm-1_per_GPa": 1.5, "kinetic_energy_and_motion": "O 95%; stretches W–O"}, {"frequency_cm-1": 798, "symmetry": "B2g", "allowed_in": "Raman", "gruneisen_parameter": 0.13, "slope_cm-1_per_GPa": 1.5, "kinetic_energy_and_motion": "O 95%; stretches W–O"}, {"frequency_cm-1": 846, "symmetry": "B1u", "allowed_in": "infrared", "gruneisen_parameter": 0.0, "slope_cm-1_per_GPa": 0.0, "kinetic_energy_and_motion": "O 92%; stretches W–O"}, {"frequency_cm-1": 846, "symmetry": "B3u", "allowed_in": "infrared", "gruneisen_parameter": 0.0, "slope_cm-1_per_GPa": 0.0, "kinetic_energy_and_motion": "O 92%; stretches W–O"}, {"frequency_cm-1": 853, "symmetry": "Ag", "allowed_in": "Raman", "gruneisen_parameter": -0.01, "slope_cm-1_per_GPa": -0.2, "kinetic_energy_and_motion": "O 91%; stretches W–O"}, {"frequency_cm-1": 853, "symmetry": "B2g", "allowed_in": "Raman", "gruneisen_parameter": -0.01, "slope_cm-1_per_GPa": -0.2, "kinetic_energy_and_motion": "O 91%; stretches W–O"}, {"frequency_cm-1": 917, "symmetry": "B3u", "allowed_in": "infrared", "gruneisen_parameter": 0.32, "slope_cm-1_per_GPa": 4.3, "kinetic_energy_and_motion": "O 99%; stretches W–O"}, {"frequency_cm-1": 962, "symmetry": "B1u", "allowed_in": "infrared", "gruneisen_parameter": 0.38, "slope_cm-1_per_GPa": 5.3, "kinetic_energy_and_motion": "O 97%; stretches W–O"}, {"frequency_cm-1": 1010, "symmetry": "B2u", "allowed_in": "infrared", "gruneisen_parameter": 0.17, "slope_cm-1_per_GPa": 2.5, "kinetic_energy_and_motion": "O 98%; stretches W–O"}, {"frequency_cm-1": 1010, "symmetry": "Au", "allowed_in": "neither Raman nor infrared", "gruneisen_parameter": 0.17, "slope_cm-1_per_GPa": 2.5, "kinetic_energy_and_motion": "O 98%; stretches W–O"}, {"frequency_cm-1": 1025, "symmetry": "B3g", "allowed_in": "Raman", "gruneisen_parameter": 0.2, "slope_cm-1_per_GPa": 3.1, "kinetic_energy_and_motion": "O 99%; stretches W–O"}, {"frequency_cm-1": 1025, "symmetry": "B1g", "allowed_in": "Raman", "gruneisen_parameter": 0.2, "slope_cm-1_per_GPa": 3.1, "kinetic_energy_and_motion": "O 99%; stretches W–O"}], "bulk_modulus_GPa": 68, "percent_change_of_axes_for_1_percent_of_volume": {"a": 0.28, "b": 0.29, "c": 0.43}}, "structure": {"cell": {"a": 23.837, "b": 5.437, "c": 5.458}, "sites": [["Bi", "8d", 0.1963, 0.2282, 0.134], ["W", "8d", 0.0764, 0.2543, 0.6666], ["O", "4c", 0, 0.6911, 0.25], ["O", "8d", 0.0655, 0.0423, 0.4256], ["O", "8d", 0.0879, 0.4695, 0.9937], ["O", "8d", 0.1514, 0.1809, 0.7269], ["O", "8d", 0.2498, 0.0121, 0.414]], "relaxed_in": "r²SCAN", "starting_structure": "a measured one from the Crystallography Open Database"}, "ground_state": {"method": "r²SCAN", "program": "dft", "energy_above_hull_meV_per_atom": 0, "magnetic_order": "none"}, "notes_on_the_results": {"notes": ["The lines at 52, 63, 86 and 106 cm⁻¹ move too unevenly on the two sides to have a single slope. Squeezing and stretching give Grüneisen parameters of 0.69 and −4.06 at 52 cm⁻¹; 1.96 and −0.90 at 63 cm⁻¹; 4.34 and 1.71 at 86 cm⁻¹; 10.25 and 6.13 at 106 cm⁻¹. Any other figure for such a line is the mean of the two sides', and counts as no value.", "A separate calculation of its harmonic spectrum, by frozen waves, found no imaginary mode at its own wavevectors.", "The remaining notes are on the crystal's structure and ground state.", "Without spin–orbit coupling, a wide gap in r²SCAN of an oxide of Bi is typically within about 10% of the measured edge of absorption."]}, "run_times": {"this_property": ["r²SCAN relaxation in a fixed cell, 6 runs (52 atoms, 50 k-points): from 51 s (4 steps) to 2.4 min (9 steps) on 16 vCPUs (AMD EPYC), summing to 9.6 min.", "r²SCAN DFPT Γ-point phonons with their ground state, 3 runs (52 atoms, 24 k-points): 3.9 to 4.1 min each on 16 vCPUs (AMD EPYC), summing to 12 min.", "Together these used 5.8 vCPU-hours."]}}